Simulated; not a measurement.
{"formula": "HfSnSi2O7", "space_group": "C2", "property": "point defect", "of": {"defect": "Si on Hf's site"}, "method": {"name": "HSE06 supercell at one k-point, with the atoms held where r²SCAN left them after a search in PBEsol, and corrected for its size", "program": "VASP 6.6.1, with our DFT code for the band gap and the permittivities, and pydefect 0.10.1 for the correction", "known_error": "This sort of defect wasn't checked systematically, but donors' levels deeper than 0.1 eV were 0.3 eV from measured ones on average, and anion vacancies' 0.5 eV; it binds localised holes less deeply than our study in r²SCAN, by up to 2 eV in the widest gaps."}, "notes": ["Charges from +4 to −2 were calculated, in a supercell of 88 atoms whose images lie 10.6 Å apart. There, at one mean-value k-point, away from Γ, VASP relaxed 23 defect structures with PBEsol, and then, with r²SCAN, the best at each charge that the defect held. A relaxation stops, often at its first step in the second functional, once it is predicted to gain under 4 meV more in the first or 8 meV in the second, and that gain is counted. One that runs out of steps may have up to 50 meV left. The size correction (after Kumagai and Oba) uses a static permittivity of 11 to 68 by axis.", "An electron that might trap itself beside it wasn't sought. This Si has no valence electron left to give once the defect's charge is 0, so at +2 and +4 the further holes are on the host's atoms. Only the nearest neighbours are listed, so longer bonds may be left out.", "The remaining notes are on the crystal's structure and ground state.", "The gap in r²SCAN is typically 20 to 30% too narrow, by our tests."], "caution": "Some of these results are doubtful; see the notes after them.", "structure": {"cell": {"a": 7.013, "b": 8.667, "c": 4.661, "beta": 100.49}, "sites": [["Hf", "2a", 0, 0, 0], ["Sn", "2a", 0, 0.3931, 0], ["Si", "4c", 0.2111, 0.6812, 0.428], ["O", "2b", 0, 0.6268, 0.5], ["O", "4c", 0.1373, 0.1926, 0.2632], ["O", "4c", 0.1808, 0.8404, 0.2381], ["O", "4c", 0.2081, 0.0447, 0.7575]], "relaxed_in": "r²SCAN", "starting_structure": "a calculated one from the Open Quantum Materials Database"}, "values": {"host_band_gap_eV": 4.16, "stable_charges": null, "transition_levels": [{"charges": "+4/+2", "above_valence_band_eV": null, "below_conduction_band_eV": null}, {"charges": "+2/0", "above_valence_band_eV": null, "below_conduction_band_eV": null}, {"charges": "0/-2", "above_valence_band_eV": null, "below_conduction_band_eV": null}]}, "ground_state": {"method": "r²SCAN", "program": "our DFT code", "energy_above_hull_meV_per_atom": 97, "magnetic_order": "none"}, "notes_on_the_results": {"notes": ["VASP then ran HSE06 on six of the defect's structures and on the perfect cell, with the atoms held. Those are the states that were stable in r²SCAN or might become so, and the hybrid hasn't tested any other charge. The valence-band top is the perfect cell's highest level, moved by r²SCAN's step from its k-point to the true top, and the gap of 4.2 eV is HSE06's by our DFT code. These values leave out spin–orbit coupling, which narrows the ground state's gap by 0.04 eV.", "The study in r²SCAN has these doubts. At a charge of −1, but for the move of the conduction-band bottom to HSE06's, electrons are bound hardly more deeply than in the perfect crystal, if at all, and may lie on the host. So that charge isn't counted. By this method a hole also traps itself in the perfect crystal, by 1.29 eV, so no more than the rest of its depth binds it to the defect. Whether a charge more negative than 0 is stable isn't known, since that turns on an energy that this method can't give. The hybrid ran only on its structures, so a level beside a charge of −1 isn't settled here either.", "As the Fermi level rises through the gap, the defect's charge seems to go from +4 to +2, then 0, then −2. (+4/+2) isn't settled: at a charge of +3, its electron might trap itself in so polar a crystal, and no distortion that would trap it was calculated. Whatever that state's energy, the charges +4 and +2 cross 1.01 eV above the valence-band top and 3.15 eV below the conduction-band bottom. The charge of +2 may not be stable at all, since the state at a charge of +3 may lie lower. (+2/0) isn't settled, and came out 1.18 eV above the valence-band top and 2.99 eV below the conduction-band bottom. It takes more than one electron at once, but there the charge +1 lies 0.07 eV higher, so near that a negative U isn't shown. (0/−2) isn't settled, and came out 3.16 eV above the valence-band top and 1.00 eV below the conduction-band bottom. It takes more than one electron at once (negative U), and there the charge −1 lies 0.16 eV higher.", "Counting from the valence-band top, the study from r²SCAN's energies, in the same gap, has (+4/+1) unsettled at 0.97 eV; (+1/0) at 1.51 eV; (0/−1) at 3.16 eV; (−1/−2) at 3.24 eV. That study's energy at a charge of +1 isn't plain r²SCAN's, whose self-interaction tends to spread a carrier. The trapped hole's energy is taken from its orbital, as calculated in the same structure without that carrier. Not all of that study's levels are settled.", "At a charge of 0, it has 6 O at 1.80 to 1.97 Å, where Hf had 6 O at 2.04 to 2.19 Å. At a charge of −2, it has 3 O at 1.75 to 1.87 Å, where Hf had 6 O at 2.04 to 2.19 Å (of which 3 O are now 2.75 to 2.88 Å away), and lies 0.6 Å off the site, and one Sn atom has moved 0.8 Å towards the defect's site. At a charge of +2, it has 6 O at 1.75 to 2.08 Å, where Hf had 6 O at 2.04 to 2.19 Å. At a charge of +4, it has 5 O at 1.66 to 1.88 Å, where Hf had 6 O at 2.04 to 2.19 Å (of which 1 O is now 2.70 Å away), and lies 0.3 Å off the site.", "With self-interaction taken out, the study in r²SCAN traps a hole 1.51 eV from the valence-band top, at a charge of +1. Methods can differ by half an eV or more on such a carrier, even on one structure.", "HSE06 often makes so wide a gap too narrow, by a few tenths of an eV or, in the widest, by over 2 eV, so levels may lie further from one edge or both than is given, and one just inside the true gap may be missed."]}, "run_times": {"this_property": ["Our DFT code, r²SCAN single point (11 atoms, 75 k-points): 14 s on 4 vCPUs (Intel Xeon).", "Our DFT code, HSE06 single point (11 atoms, 36 k-points): 23 s on 16 vCPUs (AMD EPYC).", "Our DFT code, r²SCAN single point with band energies (11 atoms, 196 k-points, bands at 4 k-points): 20 s on 4 vCPUs (Intel Xeon).", "Our DFT code, r²SCAN DFPT Γ-point phonons, permittivity and Born charges with their ground state (11 atoms, 75 k-points, further k-points of its own for the field's response): 23 s on 16 vCPUs (AMD EPYC).", "pydefect, finite-size charge corrections, 37 runs: 2 to 4 s each on 4 vCPUs, summing to 1.7 min.", "Its runs, timed or not, include those on the perfect crystal, and the semilocal search for the defect's structures."]}}